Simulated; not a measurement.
{"formula": "ZnInGaO4", "space_group": "R3m", "property": "point defect", "of": {"defect": "Zr on In's site"}, "method": {"name": "r²SCAN supercell at one k-point, searched from several starting structures in PBEsol, corrected for its size, and set against HSE06's band edges, with the energies of the states that are stable or nearly so from a larger supercell of 175 atoms", "program": "VASP 6.6.1, with our DFT code for the band edges and the permittivity, and pydefect 0.10.1 for the correction", "known_error": "Twenty donors' levels were 0.15 eV from measured ones on average, but the seven deeper than 0.1 eV were 0.4 off and the worst 1.4; formation energies were 0.5 eV off for Schottky and Frenkel pairs, nearly all in halides, and a like calculation of neutral oxygen vacancies was 0.8 eV off; those tests had no larger supercell."}, "notes": ["Charges from +1 to −1 were calculated, in a supercell of 63 atoms whose images lie 9.9 Å apart. There, at one mean-value k-point, away from Γ, VASP relaxed 13 defect structures with PBEsol, and then, with r²SCAN, the best at each charge that the defect held. A relaxation stops, often at its first step in the second functional, once it is predicted to gain under 4 meV more in the first or 8 meV in the second, and that gain is counted. One that runs out of steps may have up to 50 meV left. The size correction (after Kumagai and Oba) uses a static permittivity of 9.4 to 13.0 by axis.", "The remaining notes are on the crystal's structure and ground state.", "The gap of an oxide of Zn, Cd, In or tetravalent Sn in r²SCAN is often half the real one."], "caution": "Some of these results are doubtful; see the notes after them.", "structure": {"cell": {"a": 3.311, "c": 25.764}, "sites": [["Zn", "3a", 0, 0, 0], ["In", "3a", 0, 0, 0.2157], ["Ga", "3a", 0, 0, 0.4316], ["O", "3a", 0, 0, 0.0977], ["O", "3a", 0, 0, 0.3553], ["O", "3a", 0, 0, 0.5074], ["O", "3a", 0, 0, 0.9235]], "relaxed_in": "r²SCAN", "starting_structure": "a calculated one from the Materials Project"}, "values": {"host_band_gap_eV": 3.01, "stable_charges": [1, 0], "further_charges_may_be_stable": true, "transition_levels": [{"charges": "+1/0", "above_valence_band_eV": 2.98, "below_conduction_band_eV": 0.03, "kind": "shallow donor"}], "formation_energy_with_fermi_level_at_valence_band_top_eV": {"+1": -2.32, "0": 0.66}, "formation_energy_with_fermi_level_in_mid_gap_eV": -0.82, "growth_for_these_energies": {"favours_the_defect": "most", "chemical_potentials_from_elements_at_0_K_eV": {"Zr": -5.09, "In": -0.03}, "in_equilibrium_with": ["the phases into which the crystal would decompose, in its place", "solid In₂O₃ from the Materials Project", "solid InO from Alexandria", "solid ZrO₂ from the Materials Project"]}}, "ground_state": {"method": "r²SCAN", "program": "our DFT code", "energy_above_hull_meV_per_atom": 22, "magnetic_order": "none"}, "notes_on_the_results": {"notes": ["Aligned by the mean electrostatic potential, HSE06's valence-band top lies 0.96 eV below r²SCAN's, and its conduction-band bottom 0.29 eV above r²SCAN's, whose gap is 1.76 eV with the supercell's settings. Unless it is said below, a deep level stays put while those edges move, so its depth changes by that edge's shift.", "With r²SCAN, VASP also relaxed the states that are stable or nearly so in a larger supercell, of 175 atoms whose images lie 12.8 Å apart, and corrected them likewise. That changed their energies by −0.01 eV at +1. The results include those changes, while the structures and any other state's energy are the first cell's. Counting from the valence-band top, the first cell alone gave (+1/0) shallow, about 0.029 eV from the conduction-band bottom by a hydrogen-like model.", "The level (+1/0) is shallow: no deeper state of its electron was found by a search that began in PBEsol, and a hydrogen-like model with a calculated band mass of 0.23 free-electron masses binds it by roughly 0.029 eV.", "At a charge of +1, it has 7 O at 2.11 to 2.56 Å, where In had 6 O at 2.19 Å, and lies 0.3 Å off the site.", "These energies put the crystal 22 meV per atom above its competing phases of other formulas, which is within the functional's error, so it is taken as level with them, which narrows the chemical potentials' range or fixes them.", "Where Zr has a partly filled d or f shell, its levels are less sure, since r²SCAN misplaces such a shell. At a charge of −1 the extra electrons spread widely from each of the search's usual starting structures that settled in PBEsol, whose conduction band lies too low. So four distorted starting structures were relaxed again at a k-point where that band lies 1.12 eV higher. None gave a settled structure with those electrons localised in the gap. A DX centre isn't ruled out.", "O₂ is taken as no richer than at 1000 K and 1 bar, and all else is at 0 K. With the Fermi level less than 2.32 eV above the valence-band top its energy is below zero, so it would form until it had pushed the Fermi level back.", "Only the nearest neighbours are listed, so longer bonds may be left out. HSE06 often makes so wide a gap too narrow, by a few tenths of an eV or, in the widest, by over 2 eV, so levels may lie further from one edge or both than is given, and one just inside the true gap may be missed. The edges' error also passes into the formation energies of charged states, and of those with a shallow or localised carrier.", "The functionals r²SCAN, HSE06 and DD-RSH-CAM agree that this defect can turn positive (a donor level), and that it is stable at a charge of +1 and 0. A level counts here however deep it is, and needn't dope the crystal. Further charges may be stable in each. The one level that can be compared is (+1/0): r²SCAN, HSE06 and DD-RSH-CAM make it shallow by the same hydrogen-like model, and differ by under 1% of the gap. These results aren't independent: each hybrid starts from r²SCAN's structures and spins and tries no other charge, and r²SCAN takes HSE06's band edges.", "Across a series of dopants on In's site in this crystal, r²SCAN, HSE06 and DD-RSH-CAM only partly agree on the trend of the levels that all three give as values. Among 10 dopants, 23 pairs of those levels have the same charges and lie at least 5% of the gap apart in some functional, and all three put 18 of these pairs in the same order. That leaves out any level that one of them doesn't settle, on which they may agree less. On whether a dopant can turn positive, negative, both or neither anywhere in the gap, they agree for 10 of the 11 whose stable charges all three give."]}, "run_times": {"this_property": ["Our DFT code, r²SCAN single point (7 atoms, 121 k-points): 4 s on 4 vCPUs (AMD EPYC).", "Our DFT code, HSE06 single point with band energies (7 atoms, 121 k-points, bands at 3 k-points): 31 s on 16 vCPUs (AMD EPYC).", "Our DFT code, r²SCAN single point with band energies (7 atoms, 432 k-points, bands at 4 k-points): 5 s on 4 vCPUs (AMD EPYC).", "Our DFT code, r²SCAN DFPT Γ-point phonons, permittivity and Born charges with their ground state (7 atoms, 256 k-points, further k-points of its own for the field's response): 15 s on 16 vCPUs (AMD EPYC).", "pydefect, finite-size charge corrections, 12 runs: 1 to 3 s each on 4 vCPUs, summing to 24 s.", "Its runs, timed or not, include those on the perfect crystal, and any on an element, but not those behind its hull of competing phases."]}}